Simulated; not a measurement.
{"formula": "RbHoS2", "space_group": "R-3m", "property": "quasiparticle band gap", "method": {"name": "G₀W₀ from r²SCAN, without phonons or spin–orbit coupling", "program": "our DFT code", "known_error": "In our tests on five crystals with 4f electrons in the core, to which it gave 4 to 7 eV, G₀W₀ from r²SCAN lay 0.4 to 2.2 eV above the measured gap, mostly an edge of absorption, which real 4f levels can lower."}, "notes": ["The 4f electrons of Ho are held in the core, so this is the gap between the other bands, and any 4f level inside it is missed. There is no harder PAW file with that core, so every run has the usual one for Ho.", "Excitons absorb light below this gap: by some tens of meV in a covalent semiconductor, by up to several tenths of an eV in an oxide, and by 1 to 4 eV where molecular ions or separate groups, such as NO₂⁻ or VO₄³⁻, hold them.", "Our DFT code gives the quasiparticle levels, and our own scripts extrapolate them in plane waves and k-points and interpolate them onto a denser mesh of k-points.", "Coordinates of k are in the reciprocal axes of the conventional cell.", "The remaining notes are on the crystal's structure and ground state.", "Ho is calculated as trivalent, with its 4f electrons held in the core, so their moment and levels are left out. Its PAW file is pslibrary's, regenerated with an added f projector that was set by agreement with VASP."], "structure": {"cell": {"a": 4.016, "c": 22.819}, "sites": [["Rb", "3a", 0, 0, 0], ["Ho", "3b", 0, 0, 0.5], ["S", "6c", 0, 0, 0.231]], "relaxed_in": "r²SCAN+rVV10", "starting_structure": "a measured one from the Crystallography Open Database"}, "values": {"band_gap_eV": 4.05, "gap_type": "indirect", "valence_top_at": "Γ", "conduction_bottom_at": "zone-boundary point k = (0, 0.5, 1)", "least_direct_gap_eV": 4.79, "least_direct_gap_at": "zone-boundary point k = (0, 0.5, 1)", "numerical_error_eV": 0.07, "quasiparticle_weight_at_valence_top": 0.78, "quasiparticle_weight_at_conduction_bottom": 0.82, "gap_between_the_same_states_in_r²SCAN_eV": 2.65, "gap_between_the_same_states_with_bare_exchange_eV": 9.3}, "ground_state": {"method": "r²SCAN+rVV10", "program": "our DFT code", "energy_above_hull_meV_per_atom": 0, "band_gap_eV": 2.61, "magnetic_order_without_4f_moments": "none"}, "notes_on_the_results": {"notes": ["G₀W₀ starts from r²SCAN without rVV10, whose gap on this structure is 2.65 eV.", "On 49 k-points, with the screening and the empty bands cut off at 100 eV, G₀W₀'s gap is an unconverged 3.81 eV. Extrapolating the mesh, from 32 and 49 points, changes that by +0.05 eV. Extrapolating the basis, by runs with harder PAW files and cutoffs of up to 400 eV on a coarser mesh, and by a remainder that is fitted to higher cutoffs in small cells, changes it by +0.19 eV. The numerical error is about ±0.07 eV, mostly from the basis."]}, "run_times": {"this_property": ["Our DFT code, G₀W₀@r²SCAN quasiparticle energies with their ground state, 6 runs (4 atoms): from 5 s (4 k-points, 257 bands, 100 eV screening cutoff) to 42 s (4 k-points, 1,946 bands, 400 eV screening cutoff) on 4 vCPUs (Intel Xeon), summing to 90 s.", "Our DFT code, r²SCAN+rVV10 single point with band energies (4 atoms, 100 k-points, bands at 11 k-points): 5 s on 4 vCPUs (Intel Xeon).", "Together these used 6.3 vCPU-minutes."]}}